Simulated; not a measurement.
{"formula": "Sr2CaPd3Bi4", "space_group": "P-4m2", "property": "Bader charges", "method": {"name": "r²SCAN+rVV10, with Bader's analysis of the density", "program": "our DFT code", "known_error": "In our tests on over 100 crystals, our DFT code's and VASP's mean charges of an element differed by 0.01 e in the median, and by about 0.3 e at most, in perchlorates, where our DFT code's match a calculation with all the electrons."}, "notes": ["Sites are numbered by element in the order of the structure's list, and are given only where an element's atoms differ by 0.05 e or more.", "A Bader charge is not an oxidation state: in a salt it's usually smaller, and in an alloy it also counts how the atoms share the space.", "Our own script averages the atoms' charges, and gives any maximum of the density on a bond between two like atoms of a non-metal or metalloid to those atoms.", "Electrons between the atoms, as in an electride, count as an atom's unless the density has a maximum there.", "The values leave out spin–orbit coupling."], "structure": {"cell": {"a": 4.677, "c": 12.395}, "sites": [["Sr", "2g", 0, 0.5, 0.2638], ["Ca", "1a", 0, 0, 0], ["Pd", "1b", 0.5, 0.5, 0], ["Pd", "2g", 0, 0.5, 0.6256], ["Bi", "1c", 0.5, 0.5, 0.5], ["Bi", "1d", 0, 0, 0.5], ["Bi", "2g", 0, 0.5, 0.845]], "relaxed_in": "r²SCAN+rVV10", "starting_structure": "a calculated one from the Alexandria database"}, "values": {"mean_charges_e": {"Sr": 1.43, "Ca": 1.34, "Pd": -0.75, "Bi": -0.49}, "charges_of_unlike_sites_e": {"Bi1": 0.0, "Bi2": 0.04, "Bi3": -1.0}, "mean_basin_volumes_Å3": {"Sr": 21.2, "Ca": 14.4, "Pd": 26.3, "Bi": 33.8}}, "ground_state": {"method": "r²SCAN+rVV10", "program": "our DFT code", "energy_above_hull_meV_per_atom": 76, "magnetic_order": "none"}, "run_times": {"this_property": ["Our DFT code, r²SCAN+rVV10 single point with Bader charges (10 atoms, 324 k-points): 48 s on 4 vCPUs (AMD EPYC)."]}}